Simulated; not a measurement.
{"formula": "Ru2Re(NH3)10Cl10", "space_group": "C2/m", "property": "magnetic ground state among collinear orders", "method": {"name": "r²SCAN+rVV10", "program": "dft", "known_error": "On insulators without a U in our tests, it told rightly whether a magnet has a net moment or is an antiferromagnet in 124 of 135, missed measured ordered moments by 0.4 μB on average, and gave an order to 9 of 22 that really have none. Its competing phases and elements may have used any of our builds. Put on one zero, their energies agreed within 0.13 meV per atom in nine of ten, but about one magnetic run in fifty ended in another state."}, "notes": ["The moments are spins alone, and a site's is that within a sphere whose radius is about 0.4 of its atom's shortest bond.", "A label such as Cl1 counts that element's sites, in the structure's order.", "The values with spin–orbit coupling rest on a further run, with no atom moved and the spins started along c. All the others leave it out.", "Without a U, the gap in r²SCAN+rVV10 of a compound with moments on an open d shell can be several times too narrow.", "The magnetic orders were compared without spin–orbit coupling, which is strong on Re, and can change which is lowest."], "caution": "Some of these results are doubtful; see the notes after them.", "values": {"magnetic_order": "antiferromagnetic", "kind_of_order_is_decided_in_this_method": true, "net_moment_μB_per_formula_unit": 0.0, "site_moments_μB": {"Ru": [0.67, -0.67], "Re": [1.8, -1.8], "Cl1": [0.05, -0.05], "Cl2": [0.04, -0.04], "Cl3": [0.06, -0.06], "Cl4": [0.06, -0.06]}, "with_spin_orbit": {"sizes_of_spin_moments_μB": {"Ru": 0.66, "Re": 1.76}}, "without_it_on_the_same_k_points": {"sizes_of_spin_moments_μB": {"Ru": 0.67, "Re": 1.8}}, "list_of_orders": [{"order": "the ground state's order (spins opposed in all of the Re–Ru pairs at 5.75 Å, none at 5.85 Å, none of the Ru–Ru pairs at 6.58 Å and all at 7.01 Å)", "energy_meV_per_magnetic_atom": -2.2}, {"order": "spins opposed in none of the Re–Ru pairs at 5.75 Å, all at 5.85 Å, none of the Ru–Ru pairs at 6.58 Å and all at 7.01 Å", "energy_meV_per_magnetic_atom": -2.1}, {"order": "spins opposed in all of the Re–Ru pairs at 5.75 Å, none at 5.85 Å, all of the Ru–Ru pairs at 6.58 Å and none at 7.01 Å", "energy_meV_per_magnetic_atom": -1.9}, {"order": "Re opposed to Ru (spins opposed in all of the Re–Ru pairs at 5.75 Å, all at 5.85 Å, none of the Ru–Ru pairs at 6.58 Å and none at 7.01 Å)", "energy_meV_per_magnetic_atom": -0.1}, {"order": "parallel spins", "energy_meV_per_magnetic_atom": 0}]}, "structure": {"cell": {"a": 11.054, "b": 7.986, "c": 13.282, "beta": 99.98}, "sites": [["Ru", "4i", 0.3272, 0, 0.6976], ["Re", "2a", 0, 0, 0], ["N", "4i", 0.5029, 0, 0.7879], ["N", "8j", 0.1127, 0.3101, 0.3942], ["N", "8j", 0.2347, 0.3141, 0.2098], ["H", "4i", 0.4329, 0, 0.2599], ["H", "8j", 0.0199, 0.3984, 0.8349], ["H", "8j", 0.0205, 0.2867, 0.3805], ["H", "8j", 0.1334, 0.344, 0.4696], ["H", "8j", 0.1559, 0.1983, 0.3882], ["H", "8j", 0.1825, 0.3003, 0.1389], ["H", "8j", 0.1794, 0.1544, 0.8022], ["H", "8j", 0.2589, 0.3008, 0.7559], ["Cl", "4g", 0, 0.2944, 0], ["Cl", "4i", 0.0114, 0, 0.1807], ["Cl", "4i", 0.1337, 0, 0.5946], ["Cl", "4i", 0.2159, 0, 0.0225], ["Cl", "4i", 0.319, 0, 0.3763]], "relaxed_in": "r²SCAN+rVV10", "starting_structure": "a calculated one from the Materials Project"}, "ground_state": {"method": "r²SCAN+rVV10", "program": "dft", "energy_above_hull_meV_per_atom": 36}, "notes_on_the_results": {"notes": ["By their coarse meshes of k-points, the list's energies can be several meV off.", "Spins are opposed in all of the Re–Ru pairs at 5.75 Å and in none at 5.85 Å.", "This is the lowest state found from 19 collinear starts. The list's distances and energies, per Ru or Re atom, are from rougher runs with fewer k-points, on the structure relaxed from parallel spins. With the two compared states relaxed and with the full k-points, this state lies 2.2 meV per Ru or Re atom below parallel spins. The list leaves out further states, from −1.8 up."]}}